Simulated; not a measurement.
{"formula": "Ca5Au4Bi", "space_group": "P4/mmm", "property": "orbital make-up of the electronic states", "method": {"name": "r²SCAN, with Löwdin's projections of the states", "program": "our DFT code", "known_error": "In our tests on 61 crystals, our DFT code and VASP agreed within 0.05 eV on a centre and 1 point on a share nine times in ten, but another choice of orbitals often changes a share by 10 to 60% of itself, and typically moves a centre by 0.1 eV, or by 0.3 for an early metal's d and 0.7 for a metal's p."}, "notes": ["Our DFT code projects the states on free atoms' orbitals, made orthogonal by Löwdin's method, and our own script averages over energy, so counts and shares are approximate.", "A shell's centre is the mean energy of the middle 80% of its filled states, over all its element's atoms, and its marks are the means around their 10% and 90% points. Its count includes its share of the bonds, so a formally empty shell has one too.", "Energies are from the Fermi level, and states are counted down to −12 eV, or −17 for Bi 6s and Bi 6p. A shell may have gaps between its marks, so its centre is a mean and needn't be a level. Weight in a distant band can pull a mark far out, and the centre too.", "Densities of states are of both spins, and are converged to about 5%, except beside narrow peaks and in dips. Those at the Fermi level are averaged over about 0.1 eV, so beside a steep edge they take in its tail.", "The empty d shell of Ca is projected on for the shares, and not for the counts.", "The d shell of Ca is wide enough to take in part of the neighbours' states, so its weight at the Fermi level can be too high.", "These states are calculated without spin–orbit coupling, which would split Au 5d and Bi 6p."], "caution": "Some of these results are doubtful; see the notes after them.", "values": {"filled_shells": {"Au 5d": {"electrons_per_atom": 9.9, "centre_eV": -4.71, "lower_mark_eV": -5.2, "upper_mark_eV": -4.1}, "Bi 6s": {"electrons_per_atom": 1.9, "centre_eV": -11.1, "lower_mark_eV": -11.9, "upper_mark_eV": -7.8}, "Bi 6p": {"electrons_per_atom": 4.3, "centre_eV": -2.59, "lower_mark_eV": -4.4, "upper_mark_eV": -0.9}}, "states_at_the_fermi_level_per_eV_per_atom": 0.57, "mean_states_per_eV_per_atom_in_ranges_from_the_fermi_level": {"−1.5 to 0 eV": 0.32, "−0.3 to 0 eV": 0.57, "0 to 0.3 eV": 0.56, "0 to 1.5 eV": 0.52}, "shares_at_the_fermi_level_percent": {"Ca 3d": 45, "Bi 6p": 9, "Au 5d": 3, "Bi 6s": 1, "the rest": 43}, "states_at_the_fermi_level_per_eV_per_atom_of_its_element": {"Ca 3d": 0.51, "Au 5d": 0.042, "Bi 6s": 0.03, "Bi 6p": 0.48}}, "structure": {"cell": {"a": 3.664, "c": 18.492}, "sites": [["Ca", "1a", 0, 0, 0], ["Ca", "2g", 0, 0, 0.1915], ["Ca", "2g", 0, 0, 0.3819], ["Au", "2h", 0.5, 0.5, 0.0946], ["Au", "2h", 0.5, 0.5, 0.2861], ["Bi", "1d", 0.5, 0.5, 0.5]], "relaxed_in": "r²SCAN", "starting_structure": "a calculated one from the Alexandria database"}, "ground_state": {"method": "r²SCAN", "program": "our DFT code", "energy_above_hull_meV_per_atom": 81, "magnetic_order": "none"}, "notes_on_the_results": {"notes": ["Within 1.5 eV of the Fermi level the density of states, per eV and atom and averaged over about 0.1 eV, is highest (0.62) at −0.05 eV. Within 1.5 eV of the Fermi level it is lowest (0.19) at −1.10 eV.", "The rest of the states lies in shells that aren't named, such as most elements' outer s, or in no orbital, as between the atoms. At the Fermi level it is so large that the named shells are a poor description. Most metals' empty p shells aren't projected on, so their neighbours' counts and shares take in part of that weight."]}, "run_times": {"this_property": ["Our DFT code, r²SCAN single point with density of states, 2 runs (10 atoms, 300 k-points, 1,296-point k-mesh for the density of states): 20 to 21 s each on 16 vCPUs (AMD EPYC).", "Of these, the runs added for the analysis of the shells (methods run: r²SCAN) used 5.6 vCPU-minutes.", "Of these, the runs added for the analysis of the Fermi level (methods run: r²SCAN) used 5.3 vCPU-minutes.", "A calculation may also rest on runs that weren't added for it."]}}